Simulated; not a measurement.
{"formula": "CdSe", "space_group": "P6_3mc", "property": "point defect", "of": {"defect": "Ag on Cd's site", "site": ["Cd", "2b", "1/3", "2/3", 0.2501]}, "method": {"name": "r²SCAN+rVV10 supercell at one k-point, searched from several starting structures in PBEsol, corrected for its size, and set against HSE06's band edges", "program": "VASP 6.6.1, with our DFT code for the band edges and the permittivity, and pydefect 0.10.1 for the correction", "known_error": "Twenty-four acceptors' levels were 0.26 eV from measured ones on average, and mostly too deep, and localised holes were up to 0.8 eV too deep; formation energies were 0.5 eV off for Schottky and Frenkel pairs, nearly all in halides, and a like calculation of neutral oxygen vacancies was 0.8 eV off."}, "notes": ["Charges from +3 to −3 were calculated, in a supercell of 56 atoms whose images lie 11.4 Å apart. There, at one mean-value k-point, away from Γ, VASP relaxed 20 defect structures with PBEsol, and then, with r²SCAN+rVV10, the best at each charge that the defect held. A relaxation stops, often at its first step in the second functional, once it is predicted to gain under 4 meV more in the first or 8 meV in the second, and that gain is counted. One that runs out of steps may have up to 50 meV left. The size correction (after Kumagai and Oba) uses a static permittivity of 9.7 to 9.9 by axis. Of two sites it is on the one that is lowest at a charge of −1, by 0.01 eV in PBEsol. Its other charges were started only there, and on another site its levels may differ.", "Where Ag has a partly filled d or f shell, its levels are less sure, since r²SCAN misplaces such a shell.", "The remaining notes are on the crystal's structure and ground state.", "A crystal with this formula and space group has been made, but this one began from another, predicted structure, and needn't have the same arrangement of atoms."], "caution": "Some of these results are doubtful; see the notes after them.", "structure": {"cell": {"a": 4.316, "c": 14.081}, "sites": [["Cd", "2a", 0, 0, 0], ["Cd", "2b", "1/3", "2/3", 0.2501], ["Se", "2a", 0, 0, 0.1877], ["Se", "2b", "1/3", "2/3", 0.4379]], "relaxed_in": "r²SCAN+rVV10", "starting_structure": "a calculated one from the Open Quantum Materials Database"}, "values": {"host_band_gap_eV": 1.55, "stable_charges": [0, -1], "further_charges_may_be_stable": true, "transition_levels": [{"charges": "0/-1", "above_valence_band_eV": 0.72, "below_conduction_band_eV": 0.84, "kind": "hole localised at the defect"}], "formation_energy_with_fermi_level_at_valence_band_top_eV": {"+2": 1.65, "+1": 1.29, "0": 0.72, "-1": 1.44}, "formation_energy_with_fermi_level_in_mid_gap_eV": 0.66, "growth_for_these_energies": {"favours_the_defect": "most", "chemical_potentials_from_elements_at_0_K_eV": {"Ag": -0.16, "Cd": -1.4}, "in_equilibrium_with": ["solid AgSe₂ (structure by analogy)", "solid Ag₂Se from the Materials Project"]}, "unpaired_electrons": {"0": 1, "-1": 0}}, "ground_state": {"method": "r²SCAN+rVV10", "program": "our DFT code", "energy_above_hull_meV_per_atom": 0, "magnetic_order": "none"}, "notes_on_the_results": {"notes": ["Aligned by the mean electrostatic potential, HSE06's valence-band top lies 0.27 eV below r²SCAN+rVV10's, and its conduction-band bottom 0.24 eV above r²SCAN+rVV10's, whose gap is 1.04 eV with the supercell's settings. Unless it is said below, a deep level stays put while those edges move, so its depth changes by that edge's shift.", "At the level (0/−1) the hole is localised on and around one Ag (one with 4 Se neighbours). Its energy is taken from the orbital that it empties, in the distorted cell with that orbital filled, since r²SCAN would spread it out, and moves with the valence-band top from r²SCAN to HSE06. In our tests holes that spread this far over their neighbours came out 0.2 to 0.3 eV too deep in a cell of the usual size. It isn't known whether the defect can turn positive, since no starting structure put a second hole into the first one's distortion.", "At a charge of −1, it has 4 Se at 2.60 Å, where Cd had 4 Se at 2.64 Å. At a charge of 0 the defect has the localised hole. 30% of its orbital is on one Ag, with 40% in all on three Se nearby. The Ag's 4 bonds to Se, of 2.60 Å, change by between −0.02 and +0.03 Å.", "The following capture's numbers are only for information, and aren't settled, since the carrier is loosely trapped, and in GaN such a one's emission came out 0.8 eV too low. At a charge of 0 the defect can capture an electron from the conduction-band bottom, which frees 0.84 eV. The atoms then move, by 2.9 amu^½ Å in mass-weighted distance, and give 0.19 eV to phonons, so the emission peaks at 0.65 eV. Of that relaxation, 0.08 eV is the correction for the cell's size, mostly for the ions' polarisation beyond it. The motion and its forces are only those within the cell. By the forces that set off that motion, the phonons' mean energy is 18 meV, and so the Huang–Rhys factor is 10. That makes the band 0.14 eV wide at half its height in the cold, and 0.24 eV at 300 K. The two states' parabolas cross 0.56 eV up, which is the classical barrier to capture without light. Any error in HSE06's gap passes into these energies.", "With the Fermi level at the valence-band top, the formation energy is 2.27 eV at a charge of +3. By these runs that charge is never stable, and in a larger cell the defect may not keep it.", "With the Fermi level less than 0.11 eV below the conduction-band bottom its energy is below zero, so it would form until it had pushed the Fermi level back.", "At a charge of +2 and +1, where it isn't stable, the last carriers may be the band's own, which only so small a cell holds near the defect. Only the nearest neighbours are listed, so longer bonds may be left out.", "The remaining notes are on the crystal's structure and ground state.", "At its size, the gap in r²SCAN+rVV10 is typically 20 to 40% too narrow, by our tests, and can be under half the real one."]}, "run_times": {"this_property": ["Our DFT code, r²SCAN single point, 2 runs (8 atoms): 8 s (54 k-points) and 14 s (243 k-points) on 4 vCPUs (AMD EPYC).", "Our DFT code, r²SCAN single point with band energies, 3 runs (8 atoms): from 9 s (54 k-points, bands at 3 k-points) to 13 s (54 k-points, bands at 46 k-points) on 4 vCPUs (AMD EPYC), summing to 34 s.", "Our DFT code, HSE06 single point (8 atoms, 98 k-points): 45 s on 16 vCPUs (AMD EPYC).", "Our DFT code, r²SCAN DFPT Γ-point phonons, permittivity and Born charges with their ground state (8 atoms, 147 k-points, 400-point k-mesh for the density and further k-points of its own for the field's response): 86 s on 16 vCPUs (AMD EPYC).", "pydefect, finite-size charge corrections, 28 runs: 2 to 4 s each on 4 vCPUs, summing to 60 s.", "Its runs, timed or not, include those on the perfect crystal, and any on an element, but not those behind its hull of competing phases."]}}